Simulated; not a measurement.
{"formula": "SnGe2F8", "space_group": "C2/m", "property": "Seebeck coefficient against doping and temperature", "of": {"carriers": "holes"}, "method": {"name": "Boltzmann equation at a constant relaxation time, on r²SCAN's bands with spin–orbit coupling and without rVV10", "program": "The DFT code and BoltzTraP2 26.3.1", "known_error": "In our only tests with gaps over 1 eV in r²SCAN, on three oxides and TiCoSb, whose gaps reach 2.2 eV, it fell short of all 14 measured coefficients, typically by a third."}, "notes": ["BoltzTraP2 interpolated the bands from 552 k-points that symmetry leaves distinct, and misses further points near the edges by about 1 meV.", "Each mass is that of one parabolic band with as many holes and the same conductivity or Seebeck coefficient.", "The values without an axis are for grains of all orientations side by side. In so low a symmetry the axes are the conductivity's principal ones, which are found anew at each doping and temperature.", "While one sign of carrier conducts, the coefficient depends on how the relaxation time changes with energy, and not on its length. The second set of values has scattering in proportion to the density of states, which in doped crystals missed measurements by more, nearly always falling short, and sometimes had the wrong sign.", "Doping only moves the Fermi level in the static crystal's bands, which is crude at 10²¹ per cm³. Phonon drag and polarons are left out, and whether the crystal can be so doped or so heated isn't calculated.", "The remaining notes are on the crystal's structure and ground state.", "The gap of a halide in r²SCAN+rVV10 is typically 25 to 35% too narrow, by our tests."], "caution": "Some of these results are doubtful; see the notes after them.", "structure": {"cell": {"a": 9.178, "b": 7.176, "c": 5.093, "beta": 104.31}, "sites": [["Sn", "2a", 0, 0, 0], ["Ge", "4i", 0.3565, 0, 0.7203], ["F", "4i", 0.1292, 0, 0.738], ["F", "4i", 0.3864, 0, 0.0905], ["F", "8j", 0.1273, 0.1941, 0.218]], "relaxed_in": "r²SCAN+rVV10", "starting_structure": "a calculated one from the Alexandria database"}, "values": {"net_doping_per_cm3": [1e+18, 1e+19, 1e+20, 1e+21], "seebeck_coefficient_microvolt_per_K": {"300 K": [724, 526, 328, 140], "600 K": [781, 583, 385, 186], "900 K": [808, 609, 411, 211]}, "seebeck_coefficient_with_scattering_by_density_of_states_microvolt_per_K": {"300 K": [674, 476, 282, 113], "600 K": [762, 564, 366, 175], "900 K": [812, 614, 416, 224]}, "seebeck_coefficient_by_axis_microvolt_per_K": {"best conducting": {"300 K": [738, 540, 342, 152], "600 K": [787, 589, 390, 190], "900 K": [803, 605, 406, 204]}, "second": {"300 K": [701, 503, 306, 113], "600 K": [767, 568, 370, 176], "900 K": [817, 619, 421, 228]}, "third": {"300 K": [695, 497, 300, 116], "600 K": [772, 574, 376, 183], "900 K": [818, 620, 422, 228]}}, "conductivity_over_relaxation_time_1e18_per_ohm_m_s": {"300 K": [0.01, 0.1, 1.0, 9.2], "600 K": [0.0078, 0.078, 0.77, 7.1], "900 K": [0.0062, 0.062, 0.62, 5.8]}, "conductivity_over_relaxation_time_by_axis_1e18_per_ohm_m_s": {"best conducting": {"300 K": [0.02, 0.2, 2.0, 19], "600 K": [0.016, 0.16, 1.6, 15], "900 K": [0.013, 0.13, 1.3, 12]}, "second": {"300 K": [0.0086, 0.086, 0.84, 6.6], "600 K": [0.0054, 0.054, 0.53, 4.6], "900 K": [0.0042, 0.042, 0.42, 3.9]}, "third": {"300 K": [0.0029, 0.029, 0.28, 2.2], "600 K": [0.0018, 0.018, 0.18, 1.6], "900 K": [0.0015, 0.015, 0.15, 1.4]}}, "fermi_level_below_the_valence_band_top_eV": {"300 K": [-0.16, -0.1, -0.04, 0.04], "600 K": [-0.37, -0.25, -0.13, 0.0], "900 K": [-0.6, -0.42, -0.24, -0.05]}, "conductivity_mass_in_electron_masses": {"300 K": [2.7, 2.7, 2.7, 3.1], "600 K": [3.6, 3.6, 3.6, 3.9], "900 K": [4.5, 4.5, 4.6, 4.9]}, "seebeck_mass_in_electron_masses": {"300 K": [6.0, 6.0, 5.9, 5.5], "600 K": [4.7, 4.6, 4.6, 4.2], "900 K": [3.8, 3.8, 3.8, 3.5]}, "highest_power_factor_over_relaxation_time_1e10_W_per_m_K2_s": {"300 K": 19, "600 K": 25, "900 K": 26}, "doping_at_that_power_factor_per_cm3": {"300 K": 7e+20, "600 K": 1e+21, "900 K": 1e+21}, "seebeck_coefficient_at_that_power_factor_microvolt_per_K": {"300 K": 173, "600 K": 189, "900 K": 211}, "gap_of_these_bands_eV": 3.86}, "ground_state": {"method": "r²SCAN+rVV10", "program": "dft", "energy_above_hull_meV_per_atom": 88, "magnetic_order": "none"}, "notes_on_the_results": {"notes": ["The bands have a gap of 3.86 eV, against a gap of 3.86 eV without spin–orbit coupling.", "Within 0.3 eV of their top, the valence bands have maxima at a point near k = (0.25, 0.5, −0.33) (4 valleys) and at a point near k = (0, 0.67, 0.5) (2 valleys, 0.23 eV lower). Here k is in the reciprocal axes of the conventional cell. Valleys with a barrier of under 15 meV between them count as one.", "The highest power factor is sought among the dopings of 10¹⁷ to 10²¹ per cm³ that give the coefficient the carriers' own sign, and leave the Fermi level within 0.5 eV of the gap. At 900 K it is still rising at one of those limits."]}, "run_times": {"this_property": ["r²SCAN single point, 2 runs (11 atoms): 11 s (60 k-points) and 15 s (256 k-points) on 4 vCPUs (AMD EPYC).", "r²SCAN single point with band energies (11 atoms, 60 k-points, bands at 118 k-points): 9 s on 16 vCPUs (AMD EPYC).", "r²SCAN single point with band energies, 2 runs (11 atoms, 60 k-points): 8 s (bands at 15 k-points) and 13 s (bands at 38 k-points) on 4 vCPUs (AMD EPYC).", "r²SCAN+SOC single point with band energies, 3 runs (11 atoms, 60 k-points): from 19 s (bands at 255 k-points) to 20 s (bands at 259 k-points) on 16 vCPUs, summing to 59 s.", "BoltzTraP2, band interpolation and Boltzmann transport (11 atoms, 3 bands, 552 irreducible k-points): 6 s on 4 vCPUs (Intel Xeon).", "BoltzTraP2, band interpolation and search for valleys (11 atoms, 3 bands, 552 irreducible k-points): 4 s on 4 vCPUs (Intel Xeon).", "Together these used 22 vCPU-minutes."]}}